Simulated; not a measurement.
{"formula": "Sr3AlN3", "space_group": "P2_1/c", "property": "relaxed structure and formation energy", "method": {"name": "r²SCAN", "program": "dft", "known_error": "On compounds other than oxides and halides in our tests, it missed measured formation enthalpies by 0.06 eV per atom and volumes by 1.6% on average. Its competing phases and elements may have used any of our builds. Put on one zero, their energies agreed within 0.13 meV per atom in nine of ten, but about one magnetic run in fifty ended in another state."}, "notes": ["A learned potential took the relaxation's first steps, and DFT finished it. No distortion of lower symmetry was looked for, except any that an order of spins or orbitals brings, so the crystal may be unstable against one.", "The hull is built from a list of measured and predicted phases of these elements, in the same method. Most of those were relaxed by a learned potential and then loosely by DFT, which in a few left the potential's cell as it was.", "A label such as Sr1 counts that element's sites, in the structure's order.", "The formation energy is relative to fcc Sr (ferromagnetic in r²SCAN, unlike the real metal; the moments lower that metal by about 8 meV per Sr atom), fcc Al and N₂ molecules.", "The gap in r²SCAN is typically 20 to 30% too narrow, by our tests."], "caution": "Some of these results are doubtful; see the notes after them.", "structure": {"cell": {"a": 7.284, "b": 6.427, "c": 10.209, "beta": 94.16}, "sites": [["Sr", "4e", 0.0583, 0.141, 0.1512], ["Sr", "4e", 0.3567, 0.7028, 0.7998], ["Sr", "4e", 0.362, 0.1996, 0.9299], ["Al", "4e", 0.1551, 0.5854, 0.0605], ["N", "4e", 0.1, 0.0426, 0.3908], ["N", "4e", 0.2505, 0.6384, 0.5333], ["N", "4e", 0.3224, 0.0661, 0.6784]], "relaxed_in": "r²SCAN", "before_relaxation": {"source": "a guess, made by putting other elements into another crystal's structure, and relaxing or resizing it with learned potentials", "space_group": "P2_1/c", "cell": {"a": 7.239, "b": 6.419, "c": 10.257, "beta": 94.14}, "sites": [["Sr", "4e", 0.06, 0.141, 0.1512], ["Sr", "4e", 0.3559, 0.7042, 0.7993], ["Sr", "4e", 0.3646, 0.2017, 0.9296], ["Al", "4e", 0.1558, 0.5859, 0.0599], ["N", "4e", 0.0997, 0.0423, 0.3906], ["N", "4e", 0.252, 0.6387, 0.5324], ["N", "4e", 0.3247, 0.0652, 0.6767]]}}, "values": {"formation_energy_eV_per_atom": -1.009, "energy_above_hull_meV_per_atom": 14, "cohesive_energy_eV_per_atom": 4.34, "band_gap_eV": 2.34, "gap_is_direct": false, "least_direct_gap_eV": 2.5, "density_g_per_cm3": 4.63, "volume_Å3_per_atom": 17.02, "magnetic_order": "none", "dimensions_of_bonding": 3, "is_polar": false, "nearest_neighbours_Å": {"Al–N": 1.92, "Sr–N": 2.49}, "neighbours": {"Sr1": "5 N at 2.52 to 2.85 Å [1 more N at 3.38 Å]", "Sr2": "5 N at 2.49 to 2.81 Å [distorted SrN₅ square pyramid]", "Sr3": "5 N at 2.54 to 2.98 Å [1 more N at 3.52 Å]", "Al": "4 N (1 at 1.92, 2 at 1.93 and 1 at 1.98 Å) [AlN₄ tetrahedron, angles 92 to 121°]", "N1": "2 Al at 1.93 and 1.98 Å (88° apart) and 4 Sr at 2.52 to 2.85 Å", "N2": "1 Al at 1.93 Å and 6 Sr at 2.57 to 2.85 Å", "N3": "1 Al at 1.92 Å and 5 Sr at 2.49 to 2.98 Å"}, "shortest_distances_of_other_pairs_Å": {"Al–Al": 2.73, "Sr–Al": 3.07, "Sr–Sr": 3.22}, "lowest_mixture_of_other_formulas": [{"formula": "Sr3Al2N4", "space_group": "Pnna", "share_of_atoms": 0.643, "formation_energy_eV_per_atom": -1.213, "structure_is_from": "the Materials Project"}, {"formula": "Sr2N", "space_group": "R-3m", "share_of_atoms": 0.214, "formation_energy_eV_per_atom": -0.683, "structure_is_from": "the Materials Project"}, {"formula": "SrN", "space_group": "C2/m", "share_of_atoms": 0.143, "formation_energy_eV_per_atom": -0.679, "structure_is_from": "the Materials Project"}], "energy_above_that_mixture_meV_per_atom": 14}, "notes_on_the_results": {"notes": ["Through its 5 N, Sr1 shares edges with 5 Sr and 2 Al, and corners with 10 Sr (Sr–N–Sr 90 to 155°) and 3 Al. Through its 5 N, Sr2 shares edges with 5 Sr and 2 Al, and corners with 11 Sr (Sr–N–Sr 84 to 148°) and 2 Al. Through its 5 N, Sr3 shares edges with 6 Sr and 1 Al, and corners with 9 Sr (Sr–N–Sr 84 to 155°) and 4 Al. Through its 4 N, Al shares edges with 5 Sr and 1 Al, and corners with 9 Sr.", "Learned potentials relaxed some other structures of this formula and put them higher, and DFT didn't calculate them, so one may still be lower. The nearest is in space group P6_3/m, and is estimated to lie about 35 meV per atom higher.", "The relaxed crystal is itself among the listed phases, one built by analogy with a form of Ca₃AlN₃.", "No moments survive from a start with parallel spins.", "The band gap is indirect, from the zone-boundary point k = (0.5, 0.5, 0) to Γ. The least direct gap lies at Γ. Here k is in the reciprocal axes of the conventional cell."]}, "run_times": {"relaxation_and_ground_state": ["The learned potential PET-MAD, first guess at the structure, which DFT may not use (28 atoms): 13 s on 4 vCPUs (AMD EPYC).", "r²SCAN single point, 2 runs (28 atoms): 17 s (24 k-points, spin-polarised) and 17 s (80 k-points) on 16 vCPUs (AMD EPYC).", "r²SCAN relaxation (28 atoms, 24 k-points, 4 steps): 11 s on 16 vCPUs (AMD EPYC).", "r²SCAN single point with band energies, 3 runs (28 atoms, 24 k-points): from 9 s (bands at 15 k-points) to 19 s (bands at 73 k-points) on 16 vCPUs (AMD EPYC), summing to 38 s.", "r²SCAN single point with band energies (28 atoms, 24 k-points, bands at 5 k-points): 21 s on 4 vCPUs (AMD EPYC).", "Together these used 24 vCPU-minutes."]}}